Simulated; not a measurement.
{"formula": "SrNpO2(SeO3)2", "space_group": "P-1", "property": "band gap", "method": {"name": "HSE06, without phonons or spin–orbit coupling", "program": "dft", "known_error": "We have no test on such magnets, and in our tests on four magnetic dioxides of actinides HSE06 missed the measured gap by 0.3 eV on average."}, "notes": ["Spin–orbit coupling, which is left out, splits a partly filled f shell, and may change this gap markedly.", "Coordinates of k are in the reciprocal axes of the conventional cell.", "The remaining notes are on the crystal's structure and ground state.", "A partly filled 5f shell has several states in r²SCAN, and a calculation can end in one that is up to 0.1 eV per atom above the lowest, with another gap and another ranking of the magnetic orders.", "The ground state's moments on neptunium are the spins alone, without the orbital moments that spin–orbit coupling brings. The real moments on neptunium, and their order, may be quite different, or they may vanish.", "r²SCAN puts the filled 5f levels of neptunium too high and the empty ones too low, so the real gap may be much wider than r²SCAN's, as it was by 1.5 to 2 eV in our tests of three dioxides.", "r²SCAN can choose the wrong magnetic order, or give one to a crystal that really has none."], "caution": "The crystal's structure or ground state is in some doubt; see the notes after the results.", "structure": {"cell": {"a": 5.7, "b": 6.807, "c": 11.271, "alpha": 104.16, "beta": 93.84, "gamma": 109.89}, "sites": [["Sr", "2i", 0.1646, 0.2516, 0.4378], ["Np", "2i", 0.3315, 0.7309, 0.8361], ["Se", "2i", 0.196, 0.1861, 0.8767], ["Se", "2i", 0.2308, 0.6964, 0.3411], ["O", "2i", 0.0577, 0.5172, 0.6574], ["O", "2i", 0.0651, 0.656, 0.9094], ["O", "2i", 0.1774, 0.8968, 0.4409], ["O", "2i", 0.1847, 0.9795, 0.7526], ["O", "2i", 0.3821, 0.4125, 0.8416], ["O", "2i", 0.4041, 0.1963, 0.2422], ["O", "2i", 0.4223, 0.6277, 0.4275], ["O", "2i", 0.4033, 0.1351, 0.9717]], "relaxed_in": "r²SCAN", "starting_structure": "a guess, made by putting other elements into another crystal's structure, and relaxing or resizing it with learned potentials"}, "values": {"band_gap_eV": 3.16, "gap_type": "indirect, but nearly direct", "valence_top_at": "zone-boundary point k = (0, 0.5, −0.5)", "conduction_bottom_at": "zone-boundary point k = (0.5, 0, −0.5)", "least_direct_gap_eV": 3.18, "least_direct_gap_at": "Γ", "band_gap_with_spin_orbit_eV": null, "sizes_of_the_largest_moments_within_atomic_spheres_μB": {"Np": 0.8}}, "ground_state": {"method": "r²SCAN", "program": "dft", "energy_above_hull_meV_per_atom": 0, "band_gap_eV": 1.31, "band_gap_with_spin_orbit_eV": 0.98, "magnetic_order": "antiferromagnetic", "kind_of_order_is_decided_in_this_method": false}, "notes_on_the_results": {"notes": ["HSE06 with spin–orbit coupling isn't set up here for magnets. The change that the coupling makes in r²SCAN would leave a gap of 2.83 eV, but what it does to this partly filled shell there needn't hold in HSE06.", "The remaining notes are on the crystal's structure and ground state.", "The magnetic order is undecided, since the lowest states are too close to rank with confidence.", "The gap depends on the order: in r²SCAN and on the same k-points, another state, with a net moment of 1.0 μB per formula unit, has a gap that is 0.12 eV narrower."]}, "run_times": {"this_property": ["HSE06 single point with band energies, 2 runs (24 atoms, 24 k-points, bands at 6 k-points, spin-polarised): 19 to 24 min each on 16 vCPUs (Intel Xeon).", "PBEsol+U single point, 2 runs (24 atoms, 8 k-points, spin-polarised): 53 to 91 s each on 4 vCPUs (Intel Xeon).", "PBEsol+U search for the lowest filling of the orbitals (24 atoms, 8 k-points, spin-polarised, light settings): 3.3 min on 4 vCPUs (Intel Xeon).", "Together these used 12 vCPU-hours."]}}